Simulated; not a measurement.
{"formula": "Sc3TeSe2", "space_group": "Immm", "property": "orbital make-up of the electronic states", "method": {"name": "r²SCAN, with Löwdin's projections of the states", "program": "our DFT code", "known_error": "In our tests on 61 crystals, our DFT code and VASP agreed within 0.05 eV on a centre and 1 point on a share nine times in ten, but another choice of orbitals often changes a share by 10 to 60% of itself, and typically moves a centre by 0.1 eV, or by 0.3 for an early metal's d and 0.7 for a metal's p."}, "notes": ["Our DFT code projects the states on free atoms' orbitals, made orthogonal by Löwdin's method, and our own script averages over energy, so counts and shares are approximate.", "A shell's centre is the mean energy of the middle 80% of its filled states, over all its element's atoms, and its marks are the means around their 10% and 90% points. Its count includes its share of the bonds, so a formally empty shell has one too.", "Energies are from the Fermi level, and states are counted down to −17 eV. A shell may have gaps between its marks, so its centre is a mean and needn't be a level. Weight in a distant band can pull a mark far out, and the centre too.", "Densities of states are of both spins, and are converged to about 5%, except beside narrow peaks and in dips. Those at the Fermi level are averaged over about 0.1 eV, so beside a steep edge they take in its tail.", "The rest of the states lies in shells that aren't named, such as most elements' outer s, or in no orbital, as between the atoms. Most metals' empty p shells aren't projected on, so their neighbours' counts and shares take in part of that weight.", "The d shell of Sc is wide enough to take in part of the neighbours' states, so its weight in the filled states and at the Fermi level can be too high.", "These states are calculated without spin–orbit coupling, which would split Se 4p and Te 5p."], "values": {"filled_shells": {"Sc 3d": {"electrons_per_atom": 2.0, "centre_eV": -3.05, "lower_mark_eV": null, "upper_mark_eV": -0.2}, "Te 5s": {"electrons_per_atom": 1.7, "centre_eV": -13.04, "lower_mark_eV": -13.3, "upper_mark_eV": -12.1}, "Te 5p": {"electrons_per_atom": 4.7, "centre_eV": -4.59, "lower_mark_eV": -6.4, "upper_mark_eV": -3.3}, "Se 4p": {"electrons_per_atom": 4.7, "centre_eV": -5.3, "lower_mark_eV": -6.5, "upper_mark_eV": -4.1}}, "states_at_the_fermi_level_per_eV_per_atom": 0.64, "mean_states_per_eV_per_atom_in_ranges_from_the_fermi_level": {"−1.5 to 0 eV": 0.32, "−0.3 to 0 eV": 0.54, "0 to 0.3 eV": 0.75, "0 to 1.5 eV": 1.57}, "shares_at_the_fermi_level_percent": {"Sc 3d": 87, "Se 4p": 3, "Te 5p": 2, "the rest": 7}, "states_at_the_fermi_level_per_eV_per_atom_of_its_element": {"Sc 3d": 1.12, "Te 5s": 0.012, "Te 5p": 0.076, "Se 4p": 0.061}}, "structure": {"cell": {"a": 3.963, "b": 5.627, "c": 11.894}, "sites": [["Sc", "2a", 0, 0, 0], ["Sc", "4i", 0, 0, 0.3135], ["Te", "2d", 0.5, 0, 0.5], ["Se", "4j", 0.5, 0, 0.1616]], "relaxed_in": "r²SCAN", "starting_structure": "a calculated one from the Alexandria database"}, "ground_state": {"method": "r²SCAN", "program": "our DFT code", "energy_above_hull_meV_per_atom": 89, "magnetic_order": "none"}, "notes_on_the_results": {"notes": ["Part of Sc 3d lies far down, among the s bands, which pull its lower mark down to −8.4 eV, so that isn't given as a value.", "Within 1.5 eV of the Fermi level the density of states, per eV and atom and averaged over about 0.1 eV, is highest (2.79) at +1.35 eV. Within 1.5 eV of the Fermi level it is lowest (0.090) at the lower end of that range."]}, "run_times": {"this_property": ["Our DFT code, r²SCAN single point with density of states (6 atoms, 10×10×10 k-mesh, 18×18×18 k-mesh for the density of states): 33 s on 16 vCPUs (AMD EPYC)."]}}